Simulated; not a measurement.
{"material": "NbPt₂ on GaN(10-10)", "family": "contacts to nitride semiconductors", "design": {"semiconductor": "GaN", "face": "(10-10)", "contact": "NbPt2"}, "name": "NbPt₂ on GaN(10-10)", "semiconductor": "GaN", "semiconductor_face": "(10-10)", "contact": "NbPt2", "contact_structure": "relaxed from COD 1523673", "contact_space_group": "Immm", "spin": "none, so any magnetic order is left out", "terminating_element": null, "segregated_element": null, "method": "Periodic cells of alternating semiconductor and contact, each with two interfaces and its own orientation of the contact, which takes the strain. The learned potential PET-MAD chose each cell's endings and arrangement. Our DFT code then relaxed all but the semiconductor's middle in r²SCAN (PAW, 480 eV). A barrier joins r²SCAN's Fermi level to the bulk's HSE06 band edges through the electrostatic potential in that middle, with spin–orbit coupling in the valence edge. It and the interface energy are means of the cell's two interfaces. The interface energy is against the bulk semiconductor and the strained contact, whose strain energy is the learned potential's, at the chemical potentials given, which are in the middle of any range that is left free, and against the pure element for any added atoms. That with no reservoir has each cell at the potentials that favour it least, of those that the two crystals allow. A relaxation has settled once its forces are under 0.12 eV/Å and the next step promises under 0.03 eV, or once they are under 0.35 eV/Å and two steps have gained under 0.03 eV.", "check_against_measurements": {"summary": "This method failed its comparison with measurements on such contacts. Against published electron barriers of 13 contacts on GaN and AlN, it was 1.16 eV off (root mean square), though studies of n-type and p-type layers differ by more than that among themselves. Within one study, the difference between two contacts was 1.00 eV off, which is worse than the 0.42 eV of predicting none. AlGaN₂, BN, most compounds and interface energies are unchecked. That comparison came before the search was made to favour stoichiometric faces, and a rerun of most of its cases was still worse than predicting none. The calculated gaps of GaN and AlN are 3.15 and 5.61 eV, against a measured 3.43 (Liu et al., MRS Proceedings) and 6.02 (Physical Review B 82, 075208, 2010). So these values are this method's, and aren't known to be a real contact's.", "properties": {}}, "notes": ["every interface is clean and at 0 K; the search lets the outer 3 to 4 Å of each crystal mix, which for a reactive metal can take up most or all of the contact, as that may be only 11 Å thick", "the search is short and can miss the lowest arrangement, and the barriers have no image lowering or band bending", "the k-mesh is shifted to leave out the zone's centre, so states at a band's very edge aren't sampled; a negative barrier means that the Fermi level lies in the band, and its size is rough", "VASP supplied the band edges' small steps from the k-mesh to the true extrema, and the spin–orbit shift", "in choosing the cells, any more or less N than a stoichiometric face has was priced at whichever end of the semiconductor's range of chemical potentials favours it least"], "caution": "Some of these results are doubtful; see the notes after them.", "electron_barrier_eV": 1.13, "hole_barrier_eV": 2.02, "hse06_band_gap_eV": 3.15, "interface_energy_J_per_m2": 2.03, "interface_energy_with_no_reservoir_J_per_m2": 2.17, "values_are": "means over the cells", "cells_without_a_result": 0, "barrier_standard_error_eV": 0.2, "barrier_standard_error_is": "from these cells' scatter", "chemical_potentials_against_the_elements_eV": {"Ga": -0.65, "N": -0.65, "Nb": -1.16, "Pt": -0.58}, "cells": [{"contact_face": "(011)", "contact_strains_percent": [1.2, -0.8], "area_angstrom2": 66.2, "formula": "Ga64N64Nb20Pt40", "electron_barrier_eV": 0.93, "hole_barrier_eV": 2.22, "interface_energy_J_per_m2": 2.15, "rough_electron_barriers_at_the_semiconductors_upper_and_lower_faces_from_the_field_in_its_middle_eV": [1.13, 0.73], "k_mesh": [4, 4, 1], "largest_force_eV_per_angstrom": 0.083, "relaxation_settled": true, "thickest_mixed_layer_angstrom": 1.9, "contact_atoms": 60, "contact_atoms_over_3.6_angstrom_from_the_semiconductors": 41, "structure_from_the_learned_potential": {"lattice_angstrom": [[-6.377, 0.0, 0.0], [-3.188, -10.388, 0.0], [-3.959, -2.426, 37.39]], "species": ["Pt", "Pt", "Pt", "Pt", "Pt", "Pt", "Pt", "Pt", "Pt", "Pt", "Ga", "Nb", "Nb", "Ga", "Nb", "Ga", "N", "N", "N", "Ga", "N", "N", "Ga", "N", "Ga", "N", "N", "Ga", "Ga", "Ga", "N", "N", "Ga", "Ga", "Ga", "N", "N", "N", "N", "N", "N", "Ga", "Ga", "Ga", "Ga", "Ga", "N", "Ga", "N", "Ga", "N", "Ga", "N", "Ga", "N", "Ga", "N", "Ga", "N", "Ga", "N", "Ga", "N", "Ga", "N", "Ga", "N", "Ga", "N", "Ga", "N", "Ga", "N", "Ga", "N", "Ga", "N", "Ga", "N", "Ga", "N", "Ga", "N", "Ga", "N", "Ga", "N", "Ga", "N", "Ga", "N", "Ga", "N", "Ga", "N", "Ga", "N", "Ga", "N", "Ga", "N", "Ga", "N", "Ga", "N", "Ga", "N", "Ga", "N", "Ga", "Ga", "Ga", "Ga", "N", "N", "N", "N", "N", "N", "N", "Ga", "Ga", "Ga", "N", "Ga", "Ga", "Ga", "N", "Ga", "N", "N", "Ga", "N", "N", "N", "N", "Ga", "N", "Ga", "Ga", "Ga", "Nb", "Nb", "Pt", "Pt", "Pt", "Pt", "Pt", "Pt", "Pt", "Pt", "Pt", "Pt", "Nb", "Nb", "Nb", "Nb", "Nb", "Pt", "Pt", "Pt", "Pt", "Pt", "Pt", "Pt", "Pt", "Pt", "Pt", "Nb", "Nb", "Nb", "Nb", "Nb", "Pt", "Pt", "Pt", "Pt", "Pt", "Pt", "Pt", "Pt", "Pt", "Pt", "Nb", "Nb", "Nb", "Nb", "Nb"], "cartesian_positions_angstrom": [[-2.861, -8.592, -14.2], [-3.952, -0.414, -14.125], [-4.779, -6.485, -14.138], [-2.136, -2.484, -14.014], [-6.661, -4.517, -13.999], [-5.932, -2.097, -12.915], [-6.68, -8.241, -12.964], [-2.224, -6.246, -12.828], [-4.724, -10.294, -12.748], [-3.949, -4.155, -12.615], [-8.587, -9.987, -12.275], [-4.358, -7.766, -11.998], [-3.317, -1.807, -11.73], [-4.73, -5.065, -10.449], [-1.676, -5.187, -10.394], [-1.592, 0.027, -10.201], [-1.777, -2.001, -10.171], [-4.719, -7.119, -10.128], [-4.702, -1.917, -10.026], [-7.948, -10.331, -9.979], [-7.968, -6.973, -9.876], [-6.384, -4.536, -9.437], [-6.415, -2.543, -9.358], [-3.169, -4.594, -9.198], [-6.321, -7.765, -9.204], [-6.332, -9.692, -9.152], [-3.22, -9.744, -9.142], [-3.183, -7.798, -9.11], [-3.209, -2.632, -9.024], [-6.372, -5.185, -7.43], [-6.401, -1.989, -7.442], [-6.356, -7.136, -7.375], [-3.191, -5.228, -7.332], [-3.173, 0.013, -7.317], [-6.392, -0.028, -7.316], [-3.192, -7.164, -7.313], [-3.191, -1.948, -7.273], [-4.796, -4.553, -6.482], [-1.58, -4.563, -6.48], [-7.974, -9.752, -6.437], [-4.78, -9.747, -6.41], [-4.82, -2.595, -6.436], [-7.951, -7.794, -6.426], [-1.575, -2.607, -6.423], [-4.788, -7.795, -6.405], [-1.588, -5.192, -4.6], [-7.967, -7.147, -4.607], [-4.788, -5.187, -4.6], [-4.785, -7.141, -4.596], [-7.971, -10.389, -4.585], [-4.793, -1.96, -4.611], [-4.782, -10.394, -4.573], [-1.588, -1.962, -4.604], [-3.188, -7.789, -3.682], [-3.188, -9.746, -3.682], [-6.377, -7.789, -3.682], [-6.377, -9.746, -3.682], [-6.377, -2.595, -3.682], [-6.377, -4.552, -3.682], [-3.188, -2.595, -3.682], [-3.188, -4.552, -3.682], [-6.377, -5.192, -1.841], [-6.377, -7.148, -1.841], [-3.188, -5.192, -1.841], [-3.188, -7.148, -1.841], [-6.377, -10.386, -1.841], [-3.188, -1.955, -1.841], [-3.188, -10.386, -1.841], [-6.377, -1.955, -1.841], [-7.971, -7.789, -0.92], [-7.971, -9.746, -0.92], [-4.783, -7.789, -0.92], [-4.783, -9.746, -0.92], [-4.783, -2.595, -0.92], [-4.783, -4.552, -0.92], [-1.594, -2.595, -0.92], [-1.594, -4.552, -0.92], [-4.783, -5.192, 0.92], [-4.783, -7.148, 0.92], [-1.594, -5.192, 0.92], [-7.971, -7.148, 0.92], [-4.783, -10.386, 0.92], [-1.594, -1.955, 0.92], [-7.971, -10.386, 0.92], [-4.783, -1.955, 0.92], [-6.377, -7.789, 1.841], [-6.377, -9.746, 1.841], [-3.188, -7.789, 1.841], [-3.188, -9.746, 1.841], [-3.188, -2.595, 1.841], [-3.188, -4.552, 1.841], [-6.377, -2.595, 1.841], [-6.377, -4.552, 1.841], [-3.188, -5.192, 3.682], [-3.188, -7.148, 3.682], [-6.377, -5.192, 3.682], [-6.377, -7.148, 3.682], [-3.188, -10.386, 3.682], [-6.377, -1.955, 3.682], [-6.377, -10.386, 3.682], [-3.188, -1.955, 3.682], [-4.788, -7.786, 4.604], [-4.784, -9.743, 4.595], [-7.966, -7.782, 4.603], [-7.969, -9.737, 4.581], [-1.586, -2.594, 4.594], [-1.586, -4.552, 4.607], [-4.789, -2.599, 4.586], [-4.792, -4.555, 4.609], [-4.765, 0.004, 6.388], [-1.602, 0.002, 6.414], [-7.94, -5.194, 6.428], [-4.817, -5.198, 6.433], [-4.801, -1.956, 6.433], [-1.569, -1.959, 6.45], [-7.962, -7.145, 6.469], [-4.801, -7.149, 6.471], [-3.19, -4.54, 7.274], [-3.174, -9.748, 7.284], [-6.382, -9.722, 7.324], [-3.194, -2.587, 7.299], [-3.193, -7.8, 7.346], [-6.363, -2.617, 7.394], [-6.381, -4.575, 7.456], [-6.382, -7.77, 7.436], [-3.172, -5.244, 9.011], [-6.284, 0.002, 9.065], [-3.184, -1.918, 9.089], [-3.207, 0.012, 9.141], [-3.203, -7.156, 9.198], [-6.34, -1.952, 9.3], [-6.389, -5.177, 9.36], [-6.4, -7.141, 9.377], [-4.755, -9.766, 9.937], [-7.954, -9.762, 10.07], [-4.681, -4.489, 10.124], [-1.643, -2.534, 10.123], [-1.708, -4.527, 10.148], [-4.679, -2.4, 10.25], [-8.045, -7.848, 10.254], [-4.757, -7.736, 10.304], [-3.33, -4.505, 11.625], [-0.996, -0.009, 11.702], [-2.856, -1.993, 12.331], [-4.829, 0.045, 12.354], [-3.341, -8.058, 12.444], [-5.281, -6.132, 12.577], [-7.21, -4.116, 12.635], [-7.262, -7.809, 13.691], [-6.635, -1.639, 13.729], [-4.656, -3.633, 13.768], [-5.446, -9.863, 13.751], [-2.749, -5.736, 13.83], [-2.159, -3.258, 14.917], [-4.73, -7.447, 14.935], [-4.13, -1.193, 14.88], [-6.643, -5.395, 14.954], [-9.172, -9.541, 14.864], [-4.124, -5.009, 16.159], [-6.705, -9.146, 16.141], [-6.04, -2.937, 16.169], [-8.587, -7.115, 16.159], [-1.58, -0.847, 16.122], [-6.02, -6.696, 17.321], [-5.39, -0.454, 17.294], [-1.558, -4.615, 17.318], [-4.111, -8.776, 17.296], [-3.461, -2.533, 17.309], [-0.95, -2.188, 18.523], [-3.495, -6.33, 18.499], [-2.87, -0.096, 18.492], [-5.4, -4.271, 18.534], [-7.982, -8.402, 18.53], [-2.889, -3.907, 19.755], [-5.451, -8.045, 19.715], [-4.808, -1.825, 19.726], [-7.353, -5.974, 19.747], [-3.545, -10.133, 19.713], [-4.77, -5.593, 20.92], [-7.362, -9.716, 20.853], [-6.675, -3.526, 20.896], [-2.892, -7.633, 20.87], [-2.235, -1.434, 20.887], [-6.115, -1.07, 22.073], [-2.26, -5.282, 22.184], [-4.838, -9.341, 22.073], [-4.18, -3.16, 22.15], [-6.721, -7.306, 22.152]]}, "structure_relaxed_in_r2scan": {"lattice_angstrom": [[-6.377, 0.0, 0.0], [-3.188, -10.388, 0.0], [-3.965, -2.471, 37.409]], "species": ["Pt", "Pt", "Pt", "Pt", "Pt", "Pt", "Pt", "Pt", "Pt", "Pt", "Ga", "Nb", "Nb", "Ga", "Nb", "Ga", "N", "N", "N", "Ga", "N", "N", "Ga", "N", "Ga", "N", "N", "Ga", "Ga", "Ga", "N", "N", "Ga", "Ga", "Ga", "N", "N", "N", "N", "N", "N", "Ga", "Ga", "Ga", "Ga", "Ga", "N", "Ga", "N", "Ga", "N", "Ga", "N", "Ga", "N", "Ga", "N", "Ga", "N", "Ga", "N", "Ga", "N", "Ga", "N", "Ga", "N", "Ga", "N", "Ga", "N", "Ga", "N", "Ga", "N", "Ga", "N", "Ga", "N", "Ga", "N", "Ga", "N", "Ga", "N", "Ga", "N", "Ga", "N", "Ga", "N", "Ga", "N", "Ga", "N", "Ga", "N", "Ga", "N", "Ga", "N", "Ga", "N", "Ga", "N", "Ga", "N", "Ga", "N", "Ga", "Ga", "Ga", "Ga", "N", "N", "N", "N", "N", "N", "N", "Ga", "Ga", "Ga", "N", "Ga", "Ga", "Ga", "N", "Ga", "N", "N", "Ga", "N", "N", "N", "N", "Ga", "N", "Ga", "Ga", "Ga", "Nb", "Nb", "Pt", "Pt", "Pt", "Pt", "Pt", "Pt", "Pt", "Pt", "Pt", "Pt", "Nb", "Nb", "Nb", "Nb", "Nb", "Pt", "Pt", "Pt", "Pt", "Pt", "Pt", "Pt", "Pt", "Pt", "Pt", "Nb", "Nb", "Nb", "Nb", "Nb", "Pt", "Pt", "Pt", "Pt", "Pt", "Pt", "Pt", "Pt", "Pt", "Pt", "Nb", "Nb", "Nb", "Nb", "Nb"], "cartesian_positions_angstrom": [[-2.831, -8.515, -14.176], [-3.891, -0.384, -14.154], [-4.725, -6.436, -14.145], [-2.076, -2.444, -14.016], [-6.61, -4.478, -14.012], [-5.867, -2.062, -12.961], [-6.642, -8.204, -12.991], [-2.212, -6.17, -12.817], [-4.681, -10.256, -12.762], [-3.963, -4.107, -12.614], [-8.529, -9.961, -12.306], [-4.317, -7.731, -12.01], [-3.343, -1.792, -11.789], [-4.746, -5.048, -10.446], [-1.692, -5.202, -10.372], [-1.599, 0.029, -10.233], [-1.774, -1.981, -10.144], [-4.738, -7.1, -10.116], [-4.698, -1.899, -10.015], [-7.955, -10.317, -10.005], [-7.973, -6.964, -9.82], [-6.382, -4.528, -9.398], [-6.416, -2.53, -9.374], [-3.194, -4.587, -9.187], [-6.321, -7.765, -9.192], [-6.335, -9.688, -9.146], [-3.227, -9.734, -9.143], [-3.204, -7.792, -9.109], [-3.212, -2.62, -9.042], [-6.374, -5.178, -7.449], [-6.399, -1.981, -7.425], [-6.352, -7.127, -7.348], [-3.194, -5.222, -7.342], [-3.176, 0.013, -7.335], [-6.396, -0.021, -7.335], [-3.199, -7.156, -7.296], [-3.192, -1.945, -7.263], [-4.8, -4.548, -6.473], [-1.581, -4.558, -6.472], [-7.975, -9.748, -6.433], [-4.783, -9.746, -6.404], [-4.819, -2.591, -6.445], [-7.953, -7.79, -6.435], [-1.578, -2.603, -6.433], [-4.791, -7.793, -6.404], [-1.587, -5.192, -4.612], [-7.968, -7.147, -4.598], [-4.79, -5.186, -4.611], [-4.784, -7.139, -4.582], [-7.972, -10.388, -4.597], [-4.793, -1.958, -4.6], [-4.783, -10.394, -4.583], [-1.588, -1.961, -4.594], [-3.188, -7.789, -3.682], [-3.188, -9.746, -3.682], [-6.377, -7.789, -3.682], [-6.377, -9.746, -3.682], [-6.377, -2.595, -3.682], [-6.377, -4.552, -3.682], [-3.188, -2.595, -3.682], [-3.188, -4.552, -3.682], [-6.377, -5.192, -1.841], [-6.377, -7.148, -1.841], [-3.188, -5.192, -1.841], [-3.188, -7.148, -1.841], [-6.377, -10.386, -1.841], [-3.188, -1.955, -1.841], [-3.188, -10.386, -1.841], [-6.377, -1.955, -1.841], [-7.971, -7.789, -0.92], [-7.971, -9.746, -0.92], [-4.783, -7.789, -0.92], [-4.783, -9.746, -0.92], [-4.783, -2.595, -0.92], [-4.783, -4.552, -0.92], [-1.594, -2.595, -0.92], [-1.594, -4.552, -0.92], [-4.783, -5.192, 0.92], [-4.783, -7.148, 0.92], [-1.594, -5.192, 0.92], [-7.971, -7.148, 0.92], [-4.783, -10.386, 0.92], [-1.594, -1.955, 0.92], [-7.971, -10.386, 0.92], [-4.783, -1.955, 0.92], [-6.377, -7.789, 1.841], [-6.377, -9.746, 1.841], [-3.188, -7.789, 1.841], [-3.188, -9.746, 1.841], [-3.188, -2.595, 1.841], [-3.188, -4.552, 1.841], [-6.377, -2.595, 1.841], [-6.377, -4.552, 1.841], [-3.188, -5.192, 3.682], [-3.188, -7.148, 3.682], [-6.377, -5.192, 3.682], [-6.377, -7.148, 3.682], [-3.188, -10.386, 3.682], [-6.377, -1.955, 3.682], [-6.377, -10.386, 3.682], [-3.188, -1.955, 3.682], [-4.791, -7.786, 4.615], [-4.783, -9.741, 4.582], [-7.966, -7.782, 4.615], [-7.969, -9.737, 4.574], [-1.586, -2.594, 4.606], [-1.586, -4.549, 4.594], [-4.791, -2.597, 4.599], [-4.792, -4.551, 4.594], [-4.765, 0.013, 6.404], [-1.602, 0.009, 6.42], [-7.944, -5.186, 6.437], [-4.822, -5.189, 6.437], [-4.808, -1.946, 6.428], [-1.571, -1.951, 6.443], [-7.965, -7.138, 6.46], [-4.811, -7.14, 6.461], [-3.197, -4.529, 7.252], [-3.179, -9.736, 7.274], [-6.376, -9.708, 7.314], [-3.198, -2.578, 7.31], [-3.201, -7.788, 7.354], [-6.368, -2.606, 7.416], [-6.382, -4.56, 7.437], [-6.39, -7.759, 7.454], [-3.192, -5.225, 9.011], [-6.29, 0.032, 9.079], [-3.189, -1.896, 9.08], [-3.192, 0.03, 9.153], [-3.225, -7.141, 9.176], [-6.349, -1.931, 9.304], [-6.398, -5.161, 9.373], [-6.418, -7.127, 9.366], [-4.752, -9.736, 9.958], [-7.946, -9.736, 10.034], [-4.685, -4.457, 10.092], [-1.662, -2.534, 10.14], [-1.726, -4.502, 10.085], [-4.671, -2.401, 10.254], [-8.071, -7.833, 10.27], [-4.769, -7.715, 10.324], [-3.319, -4.522, 11.652], [-0.976, -0.042, 11.728], [-2.854, -2.002, 12.339], [-4.84, 0.008, 12.324], [-3.276, -8.102, 12.402], [-5.234, -6.179, 12.532], [-7.215, -4.199, 12.664], [-7.262, -7.842, 13.69], [-6.643, -1.709, 13.714], [-4.646, -3.68, 13.758], [-5.471, -9.883, 13.731], [-2.749, -5.796, 13.82], [-2.156, -3.298, 14.931], [-4.728, -7.464, 14.918], [-4.135, -1.22, 14.86], [-6.65, -5.421, 14.965], [-9.165, -9.587, 14.871], [-4.126, -5.035, 16.161], [-6.694, -9.178, 16.128], [-6.036, -2.948, 16.161], [-8.577, -7.137, 16.161], [-1.575, -0.87, 16.115], [-6.004, -6.738, 17.325], [-5.392, -0.476, 17.298], [-1.548, -4.639, 17.327], [-4.116, -8.798, 17.295], [-3.457, -2.557, 17.308], [-0.941, -2.191, 18.526], [-3.476, -6.348, 18.508], [-2.857, -0.096, 18.498], [-5.378, -4.279, 18.529], [-7.976, -8.422, 18.535], [-2.865, -3.91, 19.745], [-5.418, -8.045, 19.725], [-4.773, -1.832, 19.721], [-7.323, -5.982, 19.73], [-3.526, -10.13, 19.719], [-4.749, -5.586, 20.933], [-7.33, -9.72, 20.861], [-6.652, -3.537, 20.896], [-2.861, -7.64, 20.892], [-2.218, -1.437, 20.906], [-6.077, -1.078, 22.078], [-2.236, -5.255, 22.153], [-4.809, -9.344, 22.106], [-4.14, -3.15, 22.142], [-6.682, -7.297, 22.123]]}}, {"contact_face": "(011)", "contact_strains_percent": [-2.4, -3.5], "area_angstrom2": 49.7, "formula": "Ga48N48Nb12Pt27", "electron_barrier_eV": 1.33, "hole_barrier_eV": 1.82, "interface_energy_J_per_m2": 1.91, "rough_electron_barriers_at_the_semiconductors_upper_and_lower_faces_from_the_field_in_its_middle_eV": [1.17, 1.49], "k_mesh": [4, 4, 1], "largest_force_eV_per_angstrom": 0.068, "relaxation_settled": true, "thickest_mixed_layer_angstrom": 0.0, "contact_atoms": 39, "contact_atoms_over_3.6_angstrom_from_the_semiconductors": 24, "structure_from_the_learned_potential": {"lattice_angstrom": [[3.188, 5.194, 0.0], [-6.377, 5.194, 0.0], [2.751, 1.53, 35.047]], "species": ["Pt", "Pt", "Pt", "Pt", "Pt", "Pt", "Pt", "Pt", "Pt", "Pt", "Nb", "Nb", "Ga", "N", "Ga", "N", "Ga", "N", "Ga", "N", "N", "Ga", "Ga", "N", "N", "Ga", "Ga", "N", "N", "Ga", "N", "Ga", "N", "Ga", "N", "Ga", "Ga", "N", "Ga", "N", "Ga", "N", "Ga", "N", "Ga", "N", "Ga", "N", "Ga", "N", "Ga", "N", "Ga", "N", "Ga", "N", "Ga", "N", "Ga", "N", "Ga", "N", "Ga", "N", "Ga", "N", "Ga", "N", "Ga", "N", "Ga", "N", "Ga", "N", "Ga", "N", "Ga", "N", "Ga", "N", "Ga", "N", "Ga", "N", "Ga", "Ga", "Ga", "N", "N", "N", "Ga", "N", "N", "Ga", "Ga", "N", "N", "Ga", "Ga", "N", "Ga", "N", "N", "Ga", "N", "Ga", "N", "Ga", "Nb", "Nb", "Pt", "Pt", "Pt", "Pt", "Pt", "Pt", "Pt", "Pt", "Pt", "Nb", "Nb", "Nb", "Nb", "Pt", "Pt", "Pt", "Pt", "Pt", "Pt", "Pt", "Pt", "Nb", "Nb", "Nb", "Nb"], "cartesian_positions_angstrom": [[2.288, 4.496, -14.652], [-1.69, 1.96, -14.645], [-2.492, 4.524, -14.584], [-3.269, 7.123, -14.58], [-0.122, 3.818, -13.265], [-0.868, 6.474, -13.249], [-5.627, 6.457, -13.244], [-1.728, 9.028, -13.229], [1.553, 5.729, -12.408], [-3.236, 5.698, -12.185], [-4.195, 8.302, -12.068], [-2.374, 3.087, -12.064], [-1.68, 5.292, -10.195], [-1.654, 3.237, -10.183], [-4.7, 5.193, -10.136], [1.653, 3.215, -10.138], [1.586, 5.26, -10.086], [-1.59, 8.474, -10.098], [-0.006, 2.601, -9.286], [0.037, 0.662, -9.224], [-0.058, 5.827, -9.212], [-0.069, 7.792, -9.17], [-3.113, 7.791, -9.166], [-3.176, 5.863, -9.076], [-0.007, 3.226, -7.42], [-3.17, 10.4, -7.367], [-0.024, 5.181, -7.362], [-3.185, 8.449, -7.34], [-3.186, 3.223, -7.338], [-3.186, 5.181, -7.294], [1.59, 5.823, -6.465], [-4.789, 7.8, -6.453], [-4.789, 5.842, -6.42], [-1.584, 2.584, -6.449], [-1.588, 5.83, -6.412], [-1.599, 7.788, -6.416], [-1.59, 5.187, -4.582], [-1.591, 3.23, -4.61], [-4.786, 5.198, -4.587], [-1.594, 8.437, -4.592], [1.594, 5.196, -4.606], [1.59, 3.24, -4.61], [-3.188, 2.599, -3.682], [0.0, 5.836, -3.682], [-3.188, 7.792, -3.682], [-3.188, 5.836, -3.682], [0.0, 2.599, -3.682], [0.0, 0.642, -3.682], [0.0, 5.196, -1.841], [0.0, 3.239, -1.841], [-3.188, 5.196, -1.841], [-3.188, 3.239, -1.841], [0.0, 0.002, -1.841], [-3.188, 8.433, -1.841], [-1.594, 2.599, -0.92], [1.594, 5.836, -0.92], [-1.594, 7.792, -0.92], [-1.594, 5.836, -0.92], [1.594, 2.599, -0.92], [-4.783, 5.836, -0.92], [1.594, 5.196, 0.92], [1.594, 3.239, 0.92], [-1.594, 5.196, 0.92], [-1.594, 3.239, 0.92], [-4.783, 5.196, 0.92], [-1.594, 8.433, 0.92], [0.0, 2.599, 1.841], [0.0, 0.642, 1.841], [-3.188, 2.599, 1.841], [0.0, 5.836, 1.841], [-3.188, 7.792, 1.841], [-3.188, 5.836, 1.841], [0.0, 0.002, 3.682], [-3.188, 8.433, 3.682], [0.0, 5.196, 3.682], [0.0, 3.239, 3.682], [-3.188, 5.196, 3.682], [-3.188, 3.239, 3.682], [1.6, 2.591, 4.583], [-4.779, 5.828, 4.616], [-1.6, 2.602, 4.585], [1.594, 5.84, 4.59], [-1.592, 7.799, 4.605], [-1.599, 5.842, 4.604], [1.59, 5.191, 6.407], [-1.602, 5.208, 6.433], [-4.77, 5.192, 6.455], [-1.607, 3.252, 6.423], [1.605, 3.233, 6.426], [-1.588, 8.432, 6.472], [-0.009, 2.578, 7.286], [-0.003, 5.865, 7.32], [-0.008, 0.623, 7.337], [-3.192, 7.787, 7.359], [0.02, 7.817, 7.386], [-3.179, 5.833, 7.415], [-0.013, 3.256, 9.068], [0.056, 5.189, 9.116], [3.1, 5.208, 9.174], [-3.202, 8.435, 9.242], [-3.152, 5.221, 9.274], [-3.15, 3.288, 9.28], [1.553, 5.862, 10.082], [-1.584, 7.869, 10.123], [-4.83, 5.803, 10.095], [1.53, 2.689, 10.123], [-1.518, 5.906, 10.144], [-1.51, 2.587, 10.217], [-0.674, 5.734, 11.991], [-5.251, 5.756, 12.04], [0.124, 3.157, 12.123], [-2.357, 2.468, 12.928], [-3.71, 7.685, 12.921], [1.813, 5.092, 13.035], [-3.016, 5.043, 13.077], [-1.413, 6.964, 14.304], [-2.185, 9.537, 14.355], [-0.63, 4.352, 14.406], [0.196, 1.747, 14.404], [-3.78, 6.269, 15.527], [1.813, 3.683, 15.536], [0.999, 6.267, 15.519], [-3.002, 3.645, 15.56], [-6.17, 5.558, 16.817], [-0.603, 2.958, 16.838], [-1.394, 5.562, 16.802], [-2.195, 8.146, 16.81], [1.04, 4.868, 17.981], [0.235, 7.454, 17.998], [-3.741, 4.858, 17.987], [-4.537, 7.462, 17.977], [-2.152, 6.749, 19.275], [-2.941, 9.333, 19.262], [-0.565, 1.562, 19.256], [-1.362, 4.164, 19.277]]}, "structure_relaxed_in_r2scan": {"lattice_angstrom": [[3.188, 5.194, 0.0], [-6.377, 5.194, 0.0], [2.73, 1.542, 35.07]], "species": ["Pt", "Pt", "Pt", "Pt", "Pt", "Pt", "Pt", "Pt", "Pt", "Pt", "Nb", "Nb", "Ga", "N", "Ga", "N", "Ga", "N", "Ga", "N", "N", "Ga", "Ga", "N", "N", "Ga", "Ga", "N", "N", "Ga", "N", "Ga", "N", "Ga", "N", "Ga", "Ga", "N", "Ga", "N", "Ga", "N", "Ga", "N", "Ga", "N", "Ga", "N", "Ga", "N", "Ga", "N", "Ga", "N", "Ga", "N", "Ga", "N", "Ga", "N", "Ga", "N", "Ga", "N", "Ga", "N", "Ga", "N", "Ga", "N", "Ga", "N", "Ga", "N", "Ga", "N", "Ga", "N", "Ga", "N", "Ga", "N", "Ga", "N", "Ga", "Ga", "Ga", "N", "N", "N", "Ga", "N", "N", "Ga", "Ga", "N", "N", "Ga", "Ga", "N", "Ga", "N", "N", "Ga", "N", "Ga", "N", "Ga", "Nb", "Nb", "Pt", "Pt", "Pt", "Pt", "Pt", "Pt", "Pt", "Pt", "Pt", "Nb", "Nb", "Nb", "Nb", "Pt", "Pt", "Pt", "Pt", "Pt", "Pt", "Pt", "Pt", "Nb", "Nb", "Nb", "Nb"], "cartesian_positions_angstrom": [[2.335, 4.493, -14.654], [-1.648, 1.979, -14.647], [-2.445, 4.542, -14.586], [-3.218, 7.152, -14.578], [-0.076, 3.801, -13.269], [-0.837, 6.481, -13.253], [-5.6, 6.448, -13.257], [-1.68, 9.009, -13.222], [1.585, 5.716, -12.422], [-3.218, 5.701, -12.202], [-4.126, 8.304, -12.072], [-2.305, 3.096, -12.112], [-1.702, 5.292, -10.18], [-1.653, 3.256, -10.185], [-4.697, 5.198, -10.135], [1.649, 3.223, -10.145], [1.586, 5.259, -10.088], [-1.618, 8.488, -10.072], [-0.012, 2.609, -9.283], [0.033, 0.671, -9.222], [-0.062, 5.831, -9.221], [-0.072, 7.799, -9.191], [-3.135, 7.793, -9.147], [-3.188, 5.866, -9.058], [-0.009, 3.234, -7.413], [-3.173, 10.407, -7.368], [-0.028, 5.189, -7.369], [-3.194, 8.458, -7.324], [-3.191, 3.226, -7.341], [-3.193, 5.182, -7.288], [1.586, 5.83, -6.466], [-4.795, 7.802, -6.448], [-4.795, 5.847, -6.412], [-1.589, 2.589, -6.454], [-1.589, 5.834, -6.409], [-1.601, 7.789, -6.42], [-1.59, 5.188, -4.585], [-1.591, 3.231, -4.607], [-4.788, 5.198, -4.588], [-1.594, 8.436, -4.588], [1.594, 5.198, -4.611], [1.588, 3.243, -4.602], [-3.188, 2.599, -3.682], [0.0, 5.836, -3.682], [-3.188, 7.792, -3.682], [-3.188, 5.836, -3.682], [0.0, 2.599, -3.682], [0.0, 0.642, -3.682], [0.0, 5.196, -1.841], [0.0, 3.239, -1.841], [-3.188, 5.196, -1.841], [-3.188, 3.239, -1.841], [0.0, 0.002, -1.841], [-3.188, 8.433, -1.841], [-1.594, 2.599, -0.92], [1.594, 5.836, -0.92], [-1.594, 7.792, -0.92], [-1.594, 5.836, -0.92], [1.594, 2.599, -0.92], [-4.783, 5.836, -0.92], [1.594, 5.196, 0.92], [1.594, 3.239, 0.92], [-1.594, 5.196, 0.92], [-1.594, 3.239, 0.92], [-4.783, 5.196, 0.92], [-1.594, 8.433, 0.92], [0.0, 2.599, 1.841], [0.0, 0.642, 1.841], [-3.188, 2.599, 1.841], [0.0, 5.836, 1.841], [-3.188, 7.792, 1.841], [-3.188, 5.836, 1.841], [0.0, 0.002, 3.682], [-3.188, 8.433, 3.682], [0.0, 5.196, 3.682], [0.0, 3.239, 3.682], [-3.188, 5.196, 3.682], [-3.188, 3.239, 3.682], [1.598, 2.589, 4.584], [-4.779, 5.827, 4.611], [-1.602, 2.6, 4.589], [1.594, 5.839, 4.587], [-1.591, 7.796, 4.608], [-1.599, 5.841, 4.598], [1.587, 5.189, 6.411], [-1.603, 5.203, 6.434], [-4.775, 5.186, 6.454], [-1.615, 3.249, 6.423], [1.599, 3.231, 6.419], [-1.591, 8.427, 6.47], [-0.014, 2.578, 7.292], [-0.006, 5.86, 7.315], [-0.009, 0.625, 7.33], [-3.2, 7.778, 7.352], [0.016, 7.809, 7.396], [-3.183, 5.826, 7.402], [-0.023, 3.25, 9.065], [0.044, 5.182, 9.123], [3.094, 5.203, 9.173], [-3.225, 8.429, 9.214], [-3.154, 5.207, 9.27], [-3.16, 3.273, 9.291], [1.548, 5.855, 10.075], [-1.624, 7.855, 10.113], [-4.83, 5.79, 10.09], [1.52, 2.685, 10.135], [-1.521, 5.891, 10.147], [-1.508, 2.578, 10.238], [-0.664, 5.758, 12.018], [-5.255, 5.76, 12.036], [0.144, 3.164, 12.139], [-2.316, 2.496, 12.974], [-3.648, 7.693, 12.81], [1.81, 5.11, 13.062], [-2.997, 5.074, 13.09], [-1.425, 6.995, 14.309], [-2.184, 9.536, 14.344], [-0.626, 4.39, 14.397], [0.216, 1.738, 14.418], [-3.783, 6.273, 15.549], [1.824, 3.7, 15.542], [1.002, 6.273, 15.541], [-2.991, 3.653, 15.576], [-6.151, 5.573, 16.824], [-0.587, 2.977, 16.836], [-1.371, 5.577, 16.81], [-2.174, 8.155, 16.809], [1.052, 4.886, 17.995], [0.244, 7.474, 18.036], [-3.726, 4.863, 18.003], [-4.527, 7.475, 18.003], [-2.135, 6.775, 19.288], [-2.911, 9.349, 19.246], [-0.551, 1.572, 19.263], [-1.328, 4.189, 19.278]]}}], "notes_on_the_results": {"notes": ["in 1 of its 2 cells the two crystals have mixed, so the interface isn't abrupt: the barrier there is that of the mixed layer found, and not of the contact's own crystal and face, and the interface energy includes the heat of that reaction, as far as this thin cell and short search let it go", "the search could add or remove atoms at the chemical potentials given, as if from a reservoir, and the interface energy includes what that gained; had the two crystals been their only source, with pure elements left over, the same cells would give 2.17 J/m², or less if those elements reacted in turn"]}, "run_times": ["structure search with the learned potential PET-MAD, 2 runs (135 to 188 atoms): 1,003 to 1,020 s each on 16 vCPUs (AMD EPYC).", "r²SCAN relaxation in our DFT code, 2 runs (135 to 188 atoms): 163 to 516 s each on 16 vCPUs (AMD EPYC).", "r²SCAN single point in our DFT code (188 atoms): 1,469 s on 16 vCPUs (AMD EPYC).", "r²SCAN single point in our DFT code (135 atoms): 207 s on 16 vCPUs (AMD EPYC)."]}